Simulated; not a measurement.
{"formula": "Sr2TeS", "space_group": "R-3m", "property": "Seebeck coefficient against doping and temperature", "of": {"carriers": "holes"}, "method": {"name": "Boltzmann equation at a constant relaxation time, on HSE06's bands with spin–orbit coupling, as our own script fitted them to its levels and r²SCAN's", "program": "The DFT code and BoltzTraP2 26.3.1", "known_error": "In our only tests with gaps over 1 eV in r²SCAN, on three oxides and TiCoSb, whose gaps reach 2.2 eV, it fell short of all 14 measured coefficients, typically by a third."}, "notes": ["BoltzTraP2 interpolated the bands from 227 k-points that symmetry leaves distinct, and misses further points near the edges by about 1 meV.", "Each mass is that of one parabolic band with as many holes and the same conductivity or Seebeck coefficient.", "The values without an axis are for grains of all orientations side by side.", "While one sign of carrier conducts, the coefficient depends on how the relaxation time changes with energy, and not on its length. The second set of values has scattering in proportion to the density of states, which in doped crystals missed measurements by more, nearly always falling short, and sometimes had the wrong sign.", "Doping only moves the Fermi level in the static crystal's bands, which is crude at 10²¹ per cm³. Phonon drag and polarons are left out, and whether the crystal can be so doped or so heated isn't calculated.", "The remaining notes are on the crystal's structure and ground state.", "The gap in r²SCAN+rVV10 is typically 20 to 30% too narrow, by our tests.", "With spin–orbit coupling a gap in r²SCAN+rVV10 is usually too narrow, so it needn't be nearer the real one than the gap without."], "caution": "Some of these results are doubtful; see the notes after them.", "values": {"net_doping_per_cm3": [1e+18, 1e+19, 1e+20, 1e+21], "seebeck_coefficient_microvolt_per_K": {"300 K": [405, 216, 78, 30], "600 K": [511, 316, 148, 60], "900 K": [583, 386, 206, 90]}, "seebeck_coefficient_with_scattering_by_density_of_states_microvolt_per_K": {"300 K": [342, 156, 27, 6], "600 K": [435, 241, 72, 9], "900 K": [496, 300, 118, 18]}, "seebeck_coefficient_by_axis_microvolt_per_K": {"a": {"300 K": [405, 216, 78, 31], "600 K": [512, 318, 150, 62], "900 K": [586, 390, 210, 93]}, "c": {"300 K": [405, 216, 75, 21], "600 K": [502, 307, 132, 38], "900 K": [560, 364, 178, 58]}}, "conductivity_over_relaxation_time_1e18_per_ohm_m_s": {"300 K": [0.056, 0.54, 4.2, 22], "600 K": [0.044, 0.43, 3.7, 21], "900 K": [0.036, 0.35, 3.2, 20]}, "conductivity_over_relaxation_time_by_axis_1e18_per_ohm_m_s": {"a": {"300 K": [0.072, 0.7, 5.4, 30], "600 K": [0.058, 0.56, 4.8, 29], "900 K": [0.047, 0.46, 4.2, 28]}, "c": {"300 K": [0.023, 0.22, 1.7, 4.9], "600 K": [0.018, 0.17, 1.4, 5.1], "900 K": [0.013, 0.13, 1.1, 4.9]}}, "fermi_level_below_the_valence_band_top_eV": {"300 K": [-0.06, 0.01, 0.13, 0.39], "600 K": [-0.18, -0.06, 0.1, 0.38], "900 K": [-0.33, -0.15, 0.05, 0.36]}, "conductivity_mass_in_electron_masses": {"300 K": [0.51, 0.52, 0.67, 1.3], "600 K": [0.64, 0.65, 0.76, 1.3], "900 K": [0.79, 0.8, 0.89, 1.4]}, "seebeck_mass_in_electron_masses": {"300 K": [0.5, 0.51, 0.58, 1.0], "600 K": [0.57, 0.58, 0.64, 1.0], "900 K": [0.67, 0.67, 0.73, 1.1]}, "highest_power_factor_over_relaxation_time_1e10_W_per_m_K2_s": {"300 K": 2.9, "600 K": 8.2, "900 K": 17}, "doping_at_that_power_factor_per_cm3": {"300 K": 3e+19, "600 K": 2e+20, "900 K": 1e+21}, "seebeck_coefficient_at_that_power_factor_microvolt_per_K": {"300 K": 138, "600 K": 121, "900 K": 90}, "with_a_coefficient_of_at_least_100_microvolt_per_K": {"highest_power_factor_over_relaxation_time_1e10_W_per_m_K2_s": {"900 K": 16}, "doping_at_that_power_factor_per_cm3": {"900 K": 7e+20}, "seebeck_coefficient_at_that_power_factor_microvolt_per_K": {"900 K": 101}}, "gap_of_these_bands_eV": 2.15}, "structure": {"cell": {"a": 4.47, "c": 22.08}, "sites": [["Sr", "6c", 0, 0, 0.2421], ["Te", "3a", 0, 0, 0], ["S", "3b", 0, 0, 0.5]], "relaxed_in": "r²SCAN+rVV10", "starting_structure": "a calculated one from the Alexandria database"}, "ground_state": {"method": "r²SCAN+rVV10", "program": "dft", "energy_above_hull_meV_per_atom": 42, "magnetic_order": "none"}, "notes_on_the_results": {"notes": ["The bands are r²SCAN's, corrected by a fit to HSE06's own levels at 56 k-points. Near the edges the fit misses a point that is left out of it by about 1 meV, on average.", "The bands have a gap of 2.15 eV, against a gap of 1.79 eV in r²SCAN with spin–orbit coupling.", "Within 0.3 eV of their top, the valence bands have maxima at Γ (one valley).", "The highest power factor is sought among the dopings of 10¹⁷ to 10²¹ per cm³ that give the coefficient the carriers' own sign, and leave the Fermi level within 0.5 eV of the gap. At 900 K it is still rising at one of those limits. At 900 K its coefficient is under 100 μV/K in size, so the carriers' own conduction of heat would leave a poor thermoelectric."]}, "run_times": {"this_property": ["r²SCAN single point, 2 runs (4 atoms): 5 s (75 k-points) and 6 s (338 k-points) on 4 vCPUs (AMD EPYC).", "r²SCAN single point with band energies, 2 runs (4 atoms, 75 k-points): 5 s (bands at 8 k-points) and 6 s (bands at 69 k-points) on 4 vCPUs (AMD EPYC).", "r²SCAN+SOC single point with band energies, 3 runs (4 atoms, 75 k-points): from 8 s (bands at 8 k-points) to 14 s (bands at 42 k-points) on 4 vCPUs (Intel Xeon), summing to 33 s.", "r²SCAN+SOC single point with band energies, 2 runs (4 atoms, 75 k-points): 14 s (bands at 97 k-points) and 17 s (bands at 128 k-points) on 16 vCPUs (Intel Xeon).", "Gaussian-process model of a hybrid's correction to the bands, 3 runs: 1 s each on 4 vCPUs (AMD EPYC), summing to 3 s.", "HSE06+SOC single point with band energies, 2 runs (4 atoms, 49 k-points, light settings): 60 s (bands at 20 k-points) and 68 s (bands at 28 k-points) on 16 vCPUs (Intel Xeon).", "BoltzTraP2, band interpolation and Boltzmann transport (4 atoms, 4 bands, 227 irreducible k-points): 5 s on 4 vCPUs (AMD EPYC).", "BoltzTraP2, band interpolation and search for valleys (4 atoms, 4 bands, 227 irreducible k-points): 3 s on 4 vCPUs (AMD EPYC).", "Together these used 47 vCPU-minutes."]}}